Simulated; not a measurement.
{"formula": "CuInSe2", "space_group": "I-42d", "property": "point defect", "of": {"defect": "N on Se's site"}, "method": {"name": "HSE06 supercell at one k-point, with the atoms relaxed from where r²SCAN left them after a search in PBEsol, and corrected for its size, with r²SCAN's changes of energy in a larger supercell of 128 atoms", "program": "VASP 6.6.1, with our DFT code for the band gap and the permittivities, our DFT code for the step to the valence-band top and the gap's change on relaxing, and pydefect 0.10.1 for the correction", "known_error": "Only two deep acceptors' levels were checked, which were 0.06 and 0.13 eV deeper than measured; those tests had no larger supercell, no relaxation in the hybrid and no host whose gap r²SCAN closes. Any check of this hybrid's levels against measurement, here or in the notes, used r²SCAN's step from the supercell's highest filled level to the valence-band top. None was repeated with the hybrid's own step, which is used here. That step is calculated in our DFT code, and is taken to be the same in VASP."}, "notes": ["Charges from +1 to −1 were calculated, in a supercell of 48 atoms whose images lie 10.9 Å apart. There, at one mean-value k-point, away from Γ, VASP relaxed 14 defect structures with PBEsol, and then, with r²SCAN, the best at each charge that the defect held. A relaxation stops, often at its first step in the second functional, once it is predicted to gain under 4 meV more in the first or 8 meV in the second, and that gain is counted. One that runs out of steps may have up to 50 meV left. The size correction (after Kumagai and Oba) uses a static permittivity of 14.3 to 14.7 by axis, from our DFT code's perturbation theory with r²SCAN. That functional gives this crystal next to no gap, so the permittivity is a rough one, from a coarse k-mesh that avoids the points of high symmetry.", "Only the nearest neighbours are listed, so longer bonds may be left out.", "The remaining notes are on the crystal's structure and ground state.", "r²SCAN puts Cu's and Ag's filled d levels too high, so such a compound's gap is typically 0.6 to 1.1 eV too narrow, and can close."], "caution": "Some of these results are doubtful; see the notes after them.", "values": {"host_band_gap_eV": 0.85, "stable_charges": [0, -1], "transition_levels": [{"charges": "0/-1", "above_valence_band_eV": null, "below_conduction_band_eV": null}]}, "structure": {"cell": {"a": 5.803, "c": 11.67}, "sites": [["Cu", "4a", 0, 0, 0], ["In", "4b", 0, 0, 0.5], ["Se", "8d", 0.2205, 0.25, 0.125]], "relaxed_in": "r²SCAN", "starting_structure": "a measured one from the Crystallography Open Database"}, "ground_state": {"method": "r²SCAN", "program": "our DFT code", "energy_above_hull_meV_per_atom": 0, "magnetic_order": "none"}, "notes_on_the_results": {"notes": ["VASP then relaxed the perfect cell and three of the defect's structures in HSE06, on the same lattice. The perfect cell's atoms moved by up to 0.04 Å, which gained 0.12 eV, and the defect's structures were given the same moves beforehand. The valence-band top is the perfect cell's highest level, moved by HSE06's own step from its k-point to the true top. The gap of 0.85 eV is HSE06's by our DFT code on r²SCAN's structure, plus the 0.10 eV by which relaxing widened it in the crystal's own cell. The step from the perfect cell's highest filled level to the valence-band top is 0.33 eV, by two HSE06 runs in our DFT code: the relaxed perfect supercell at its one k-point, and the crystal's own cell on a k-mesh, with its atoms given that part of the supercell's moves which keeps the crystal's symmetry. Having only one k-point shifts that level, usually downwards through the exact exchange, and counting the step from it cancels that error.", "A carrier that is widely spread in r²SCAN isn't shown to be localised in the hybrid. In so small a cell its exchange with itself and the size correction then make its level too deep, so that isn't settled. In our tests such acceptors came out 0.15 to 0.35 eV deeper than measured.", "With r²SCAN, VASP also relaxed the states that are stable or nearly so in a larger supercell, of 128 atoms whose images lie 16.4 Å apart, and corrected them likewise. That changed their energies by −0.15 eV at 0 and −0.02 eV at −1. HSE06 wasn't run in that cell, and its energies at those charges are given the same changes.", "As the Fermi level rises through the gap, the defect's charge goes from 0 to −1. (0/−1) isn't settled, and came out 0.31 eV above the valence-band top and 0.54 eV below the conduction-band bottom. No positive state was found to be stable in the gap.", "Counting from the valence-band top, the study from r²SCAN's energies, in HSE06's gap of 0.75 eV on r²SCAN's structure, has (0/−1) at 0.05 eV.", "At a charge of −1, it has 2 Cu at 1.97 Å and 2 In at 2.10 Å, where Se had 2 Cu at 2.44 Å and 2 In at 2.60 Å. At a charge of 0, with one unpaired electron and 75% of the atoms' spin on two Cu and one N, it has 2 Cu at 1.96 Å and 2 In at 2.14 Å, where Se had 2 Cu at 2.44 Å and 2 In at 2.60 Å, and lies 0.3 Å off the site.", "The defect's own relaxation in HSE06 gained 0.04 eV at +1, 0.05 eV at 0 and 0.01 eV at −1.", "The following capture's numbers are only for information, and aren't settled, since its level isn't. At a charge of 0 the defect can capture an electron from the conduction-band bottom, which frees 0.54 eV. The atoms then move, by 2.1 amu^½ Å in mass-weighted distance, and give 0.13 eV to phonons, so the emission peaks at 0.41 eV. Of that relaxation, 0.05 eV is the correction for the cell's size, mostly for the ions' polarisation beyond it. The motion and its forces are only those within the cell. By the forces that set off that motion, the phonons' mean energy is 28 meV, and so the Huang–Rhys factor is 4.8. That makes the band 0.14 eV wide at half its height in the cold, and 0.20 eV at 300 K. The two states' parabolas cross 0.32 eV up, which is the classical barrier to capture without light. Any error in HSE06's gap passes into these energies."]}, "run_times": {"this_property": ["Our DFT code, r²SCAN single point (8 atoms, 75 k-points): 8 s on 4 vCPUs (AMD EPYC).", "Our DFT code, HSE06 single point with band energies, 2 runs (8 atoms, 75 k-points): 48 s (bands at 1 k-point) and 62 s (bands at 3 k-points) on 16 vCPUs (AMD EPYC).", "Our DFT code, HSE06 single point (8 atoms, 75 k-points): 34 s on 16 vCPUs (AMD EPYC).", "Our DFT code, r²SCAN single point with band energies (8 atoms, 5×5×5 k-mesh, bands at 4 k-points): 9 s on 4 vCPUs (AMD EPYC).", "Our DFT code, r²SCAN DFPT permittivity and Born charges with their ground state (8 atoms, 75 k-points): 13 min on 4 vCPUs (AMD EPYC).", "Our DFT code, r²SCAN DFPT Γ-point phonons with their ground state (8 atoms, 75 k-points): 11 min on 16 vCPUs (AMD EPYC).", "pydefect, finite-size charge corrections, 18 runs: 2 to 5 s each on 4 vCPUs, summing to 48 s.", "Our DFT code, HSE06 single point of the perfect supercell for the step to the valence-band top (48 atoms, 1 k-point): 16 s on 16 vCPUs (Intel Xeon).", "Our DFT code, HSE06 single point with band edges, on the relaxed atoms, for the step to the valence-band top (8 atoms, 125 k-points): 20 s on 16 vCPUs (Intel Xeon).", "Our DFT code, HSE06 single point with band edges for the step to the valence-band top (8 atoms, 125 k-points): 15 s on 16 vCPUs (Intel Xeon).", "Its runs, timed or not, include those on the perfect crystal, and the semilocal search for the defect's structures."]}}